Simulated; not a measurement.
{"formula": "IrB", "space_group": "Cmcm", "property": "vacancy", "of": {"defect": "Ir vacancy", "charge": 0}, "method": {"name": "r²SCAN supercell, relaxed in a fixed cell", "program": "dft", "known_error": "In 25 pure metals the vacancy's energy was 0.3 eV from the measured one on average and up to 1.1 eV off; no alloy or metallic compound was checked, and of magnetic compounds only two oxides, whose O vacancies were 0.3 and 0.9 eV too high."}, "notes": ["It is in a supercell of 64 atoms that repeats every 9.8 Å.", "In the compound the chemical potential of Ir is at most its element's, and wherever it is lower, the vacancy costs less by as much.", "The values leave out spin–orbit coupling."], "caution": "Some of these results are doubtful; see the notes after them.", "structure": {"cell": {"a": 3.984, "b": 5.853, "c": 3.944}, "sites": [["Ir", "4c", 0, 0.2466, 0.25], ["B", "4c", 0, 0.6057, 0.25]], "relaxed_in": "r²SCAN", "starting_structure": "a calculated one from the Open Quantum Materials Database"}, "values": {"formation_energy_with_its_atom_put_in_its_element_eV": 3.02, "the_same_with_no_atom_moved_eV": 3.68, "element_as": "fcc Ir (space group Fm-3m)", "change_of_net_moment_muB": 0.0}, "ground_state": {"method": "r²SCAN", "program": "dft", "energy_above_hull_meV_per_atom": 0, "magnetic_order": "none"}, "notes_on_the_results": {"notes": ["Relaxing moves the nearest atoms: 5 B by 0.04 to 0.82 Å inwards. The distances that shorten by 0.4 Å or more, to under 3.6 Å, are 2 B–B from 2.33 to 1.75 Å, 1 B–B from 3.94 to 2.30 Å and 4 B–B from 3.27 to 2.71 Å.", "The defect shifts the Fermi level of so small a cell, so the energy can lie 0.5 eV above a lone defect's.", "A learned potential (PET-OMat) gave DFT its first guess. It also pushed the atoms around this vacancy to look for other minima, and the lowest that it reached in that way led DFT to the form that counts. Such a search can miss a still lower one. Also relaxed: the same site from its first guess, 0.15 eV higher (its largest move is B's 0.37 Å).", "The remaining notes are on the crystal's structure and ground state.", "Learned potentials relaxed some other structures of this formula and put them higher, and DFT didn't calculate them, so one may still be lower."]}, "run_times": {"this_property": ["The learned potential PET-OMat, relaxations of a supercell with a vacancy (63 atoms, 1 defect position): 46 s on 16 vCPUs (Intel Xeon).", "r²SCAN relaxation in a fixed cell, 4 runs (3×3×3 k-mesh): from 35 s (64 atoms, 5 steps) to 42 s (63 atoms, 7 steps) on 16 vCPUs (AMD EPYC), summing to 2.6 min.", "r²SCAN single point, 9 runs (63 atoms): from 23 s (3×3×3 k-mesh) to 94 s (192 k-points) on 16 vCPUs (AMD EPYC), summing to 8.0 min.", "r²SCAN single point, 2 runs (4 atoms): 5 s (432 k-points) and 13 s (3,072 k-points) on 4 vCPUs (AMD EPYC).", "Together these used 3.0 vCPU-hours.", "Its runs, timed or not, include those on the perfect crystal, but not any shared ones behind its element's energy."]}}